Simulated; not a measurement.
{"material": "SiH on ZrS₃", "family": "stacked monolayers of unlike semiconductors", "design": {"first": "ZrS3", "second": "SiH"}, "what": "The band offsets of one monolayer on another. The barrier for an electron is the second sheet's conduction edge less the first's, and for a hole the first's valence edge less the second's. Where a sheet's two faces are of different elements, the one named last faces the other sheet. A polar sheet's free structure may be given either way up. No sheet's stability was tested. Structures are Cartesian, in Å.", "method": "Each free sheet is relaxed in r²SCAN+rVV10 within its structure type, after a rough relaxation in PBEsol. Its band edges against the vacuum are HSE06's, with r²SCAN's shift by spin–orbit coupling. A slightly strained common cell, relaxed in r²SCAN+rVV10, adds the dipole that joining makes. It stands for a twisted or incommensurate stack, on which the spacing and binding depend. The sheets' mixing of states and screening of each other are left out, as are excitons, and an alloy is one ordered cell. All is in VASP, without spin polarisation.", "check_against_measurements": {"summary": "No barrier for electrons was scored against a measurement in this family. Five between dichalcogenides of Mo, W or Pt were missed by 0.07 eV on average (Baranowski 2017, Li 2021, Catanzaro 2023, Zhao 2024, Zhang 2025). The one that was found for another sheet, from MoS₂ into BN, is converted from two measurements for holes that disagree (Xing 2020, Huberich 2026), and the calculation is 1.3 eV under their mean. The barrier for holes failed its check, mostly through doubtful measurements that it missed by up to 2.8 eV, as from WSe₂ into SnS₂ (Zribi 2019). It was 0.4 to 0.5 eV too small into BN from three dichalcogenides (Ulstrup 2019, Sushko 2020, Magorrian 2022), and 0.4 too large from MoSe₂ into PbI₂ (Xiao 2020). From WS₂ into GaS it is 0.97 eV, against 0.58 for stoichiometric GaS and 0.92 for a sulphur-poor film (Lu 2021). The least change below is a guess from those misses. No binding energy was checked.", "properties": {"barrier for electrons": {"bar": "unchecked", "least_change_taken_as_resolved": "0.6 eV"}}, "failed": {"barrier for holes": "an error in a change of 1.12 eV, against a bar of 0.35 and 1.07 for predicting no change, mostly through three doubtful measurements among nine"}}, "first": {"name": "ZrS3", "formula": "ZrS3", "structure_type": "chains of trigonal prisms, like ZrSe₃", "edges_against_the_facing_vacuum_eV": {"r2SCAN": {"valence": -6.283, "conduction": -4.78}, "HSE06": {"valence": -6.617, "conduction": -4.6}, "HSE06_with_spin_orbit_shift": {"valence": -6.613, "conduction": -4.6}}, "edges_in_this_cell's_zone": ["0.24 Å⁻¹ from Γ", "Γ"], "gap_eV": 2.013, "least_direct_gap_eV": 2.033, "vacuum_rise_from_far_to_facing_side_eV": -0.0, "before_relaxing": {"symbols": ["Zr", "Zr", "S", "S", "S", "S", "S", "S"], "cell": [[3.676942, 0.0, 0.0], [0.0, 5.219255, 0.0], [0.0, 0.0, 19.914611]], "positions": [[2.757707, 0.743109, 11.330891], [0.919236, 3.323566, 8.58372], [0.919236, 4.903999, 12.865038], [0.919236, 0.728393, 9.471279], [2.757707, 3.338282, 10.443332], [0.919236, 1.761316, 12.914611], [2.757707, 2.305359, 7.0], [2.757707, 4.381931, 7.049573]]}, "relaxed": {"symbols": ["Zr", "Zr", "S", "S", "S", "S", "S", "S"], "cell": [[3.635424, 0.0, 0.0], [0.0, 5.155382, 0.0], [0.0, 0.0, 19.916545]], "positions": [[2.726569, 0.718008, 11.340712], [0.908857, 3.298899, 8.575833], [0.908857, 4.837023, 12.907882], [0.908857, 0.720564, 9.472277], [2.726569, 3.296344, 10.444268], [0.908857, 1.74495, 12.916545], [2.726569, 2.271957, 7.0], [2.726569, 4.335267, 7.008663]]}}, "second": {"name": "SiH", "formula": "SiH", "structure_type": "a honeycomb capped on both sides", "edges_against_the_facing_vacuum_eV": {"r2SCAN": {"valence": -5.288, "conduction": -2.831}, "HSE06": {"valence": -5.566, "conduction": -2.642}, "HSE06_with_spin_orbit_shift": {"valence": -5.55, "conduction": -2.643}}, "edges_in_this_cell's_zone": ["Γ", "M"], "gap_eV": 2.907, "least_direct_gap_eV": 3.195, "vacuum_rise_from_far_to_facing_side_eV": -0.0, "before_relaxing": {"symbols": ["H", "Si", "Si", "H"], "cell": [[3.7074, 0.0, 0.0], [-1.8537, 3.210703, 0.0], [0.0, 0.0, 17.428893]], "positions": [[0.0, 0.0, 7.0], [0.0, 0.0, 8.42], [-0.0, 2.140468, 9.008893], [-0.0, 2.140468, 10.428893]]}, "relaxed": {"symbols": ["H", "Si", "Si", "H"], "cell": [[3.856507, 0.0, 0.0], [-1.928253, 3.339833, 0.0], [0.0, 0.0, 17.708693]], "positions": [[0.0, 0.0, 7.0], [0.0, 0.0, 8.491607], [0.0, 2.226555, 9.217086], [0.0, 2.226555, 10.708693]]}}, "alignment": "type II, with electrons in ZrS₃ and holes in SiH, 0.93 eV apart", "barriers_from_first_into_second_eV": {"electron": 1.975, "hole": -1.081}, "stack": {"principal_strains": [[0.0015, -0.0285], [0.0312, -0.0015]], "spacing_A": 2.619, "rigid_binding_meV_per_A2": 9.9, "rise_of_second_sheet_by_the_dipole_eV": 0.018, "before_relaxing": {"symbols": ["Zr", "Zr", "S", "S", "S", "S", "S", "S", "Zr", "Zr", "S", "S", "S", "S", "S", "S", "Zr", "Zr", "S", "S", "S", "S", "S", "S", "Zr", "Zr", "S", "S", "S", "S", "S", "S", "Zr", "Zr", "S", "S", "S", "S", "S", "S", "Zr", "Zr", "S", "S", "S", "S", "S", "S", "Zr", "Zr", "S", "S", "S", "S", "S", "S", "Zr", "Zr", "S", "S", "S", "S", "S", "S", "H", "Si", "Si", "H", "H", "Si", "Si", "H", "H", "Si", "Si", "H", "H", "Si", "Si", "H", "H", "Si", "Si", "H", "H", "Si", "Si", "H", "H", "Si", "Si", "H", "H", "Si", "Si", "H", "H", "Si", "Si", "H", "H", "Si", "Si", "H", "H", "Si", "Si", "H"], "cell": [[10.257202, 0.0, 0.0], [0.362494, 14.22221, 0.0], [0.0, 0.0, 26.406238]], "positions": [[0.918181, 7.999992, 11.340712], [3.530976, 9.777768, 8.575833], [5.06111, 9.777768, 12.907882], [0.966035, 9.777768, 9.472277], [3.483123, 7.999992, 10.444268], [1.9851, 9.777768, 12.916545], [2.464057, 7.999992, 7.0], [4.516649, 7.999992, 7.008663], [6.046782, 7.999992, 11.340712], [8.659577, 9.777768, 8.575833], [10.189711, 9.777768, 12.907882], [6.094636, 9.777768, 9.472277], [8.611724, 7.999992, 10.444268], [7.113701, 9.777768, 12.916545], [7.592658, 7.999992, 7.0], [9.64525, 7.999992, 7.008663], [0.827557, 4.44444, 11.340712], [3.440353, 6.222216, 8.575833], [4.970487, 6.222216, 12.907882], [0.875412, 6.222216, 9.472277], [3.392499, 4.44444, 10.444268], [1.894476, 6.222216, 12.916545], [2.373434, 4.44444, 7.0], [4.426026, 4.44444, 7.008663], [5.956158, 4.44444, 11.340712], [8.568954, 6.222216, 8.575833], [10.099088, 6.222216, 12.907882], [6.004013, 6.222216, 9.472277], [8.521101, 4.44444, 10.444268], [7.023077, 6.222216, 12.916545], [7.502035, 4.44444, 7.0], [9.554627, 4.44444, 7.008663], [0.736934, 0.888887, 11.340712], [3.34973, 2.666663, 8.575833], [4.879863, 2.666663, 12.907882], [0.784788, 2.666663, 9.472277], [3.301876, 0.888887, 10.444268], [1.803853, 2.666663, 12.916545], [2.282811, 0.888887, 7.0], [4.335402, 0.888887, 7.008663], [5.865535, 0.888887, 11.340712], [8.478331, 2.666663, 8.575833], [10.008464, 2.666663, 12.907882], [5.913389, 2.666663, 9.472277], [8.430477, 0.888887, 10.444268], [6.932454, 2.666663, 12.916545], [7.411412, 0.888887, 7.0], [9.464003, 0.888887, 7.008663], [1.008804, 11.555544, 11.340712], [3.6216, 13.333321, 8.575833], [5.151734, 13.333321, 12.907882], [1.056659, 13.333321, 9.472277], [3.573746, 11.555544, 10.444268], [2.075723, 13.333321, 12.916545], [2.554681, 11.555544, 7.0], [4.607272, 11.555544, 7.008663], [6.137405, 11.555544, 11.340712], [8.750201, 13.333321, 8.575833], [10.280335, 13.333321, 12.907882], [6.18526, 13.333321, 9.472277], [8.702347, 11.555544, 10.444268], [7.204324, 13.333321, 12.916545], [7.683282, 11.555544, 7.0], [9.735873, 11.555544, 7.008663], [8.066369, 11.806353, 19.406238], [8.066369, 11.806353, 17.914631], [7.389797, 9.651473, 17.189152], [7.389797, 9.651473, 15.697545], [8.89998, 7.927569, 19.406238], [8.89998, 7.927569, 17.914631], [8.223409, 5.772689, 17.189152], [8.223409, 5.772689, 15.697545], [9.733591, 4.048784, 19.406238], [9.733591, 4.048784, 17.914631], [9.05702, 1.893904, 17.189152], [9.05702, 1.893904, 15.697545], [4.369431, 13.099282, 19.406238], [4.369431, 13.099282, 17.914631], [3.69286, 10.944402, 17.189152], [3.69286, 10.944402, 15.697545], [5.203042, 9.220497, 19.406238], [5.203042, 9.220497, 17.914631], [4.526471, 7.065617, 17.189152], [4.526471, 7.065617, 15.697545], [6.036653, 5.341713, 19.406238], [6.036653, 5.341713, 17.914631], [5.360082, 3.186833, 17.189152], [5.360082, 3.186833, 15.697545], [6.870264, 1.462928, 19.406238], [6.870264, 1.462928, 17.914631], [6.556186, 13.530258, 17.189152], [6.556186, 13.530258, 15.697545], [1.506105, 10.513425, 19.406238], [1.506105, 10.513425, 17.914631], [0.829533, 8.358545, 17.189152], [0.829533, 8.358545, 15.697545], [2.339716, 6.634641, 19.406238], [2.339716, 6.634641, 17.914631], [1.663144, 4.479761, 17.189152], [1.663144, 4.479761, 15.697545], [3.173327, 2.755856, 19.406238], [3.173327, 2.755856, 17.914631], [2.496755, 0.600976, 17.189152], [2.496755, 0.600976, 15.697545], [0.31, 0.17, 19.406238], [0.31, 0.17, 17.914631], [10.253124, 12.23733, 17.189152], [10.253124, 12.23733, 15.697545]]}, "relaxed": {"symbols": ["Zr", "Zr", "S", "S", "S", "S", "S", "S", "Zr", "Zr", "S", "S", "S", "S", "S", "S", "Zr", "Zr", "S", "S", "S", "S", "S", "S", "Zr", "Zr", "S", "S", "S", "S", "S", "S", "Zr", "Zr", "S", "S", "S", "S", "S", "S", "Zr", "Zr", "S", "S", "S", "S", "S", "S", "Zr", "Zr", "S", "S", "S", "S", "S", "S", "Zr", "Zr", "S", "S", "S", "S", "S", "S", "H", "Si", "Si", "H", "H", "Si", "Si", "H", "H", "Si", "Si", "H", "H", "Si", "Si", "H", "H", "Si", "Si", "H", "H", "Si", "Si", "H", "H", "Si", "Si", "H", "H", "Si", "Si", "H", "H", "Si", "Si", "H", "H", "Si", "Si", "H", "H", "Si", "Si", "H"], "cell": [[10.257202, 0.0, 0.0], [0.362494, 14.22221, 0.0], [0.0, 0.0, 26.278634]], "positions": [[0.91905, 8.00052, 11.388323], [3.526428, 9.779178, 8.595336], [5.076284, 9.79224, 12.992002], [0.962575, 9.775231, 9.493975], [3.481304, 8.000828, 10.485894], [1.996071, 9.747827, 12.982729], [2.451887, 8.028345, 7.000644], [4.51548, 7.974734, 7.006804], [6.044099, 7.994882, 11.370993], [8.656811, 9.779266, 8.596009], [10.189937, 9.808285, 12.986195], [6.088976, 9.775094, 9.483169], [8.613365, 7.998333, 10.484654], [7.13886, 9.750999, 12.926351], [7.581915, 8.028342, 7.000259], [9.645497, 7.97489, 7.00679], [0.838077, 4.446499, 11.384229], [3.436276, 6.22395, 8.59634], [4.963044, 6.231443, 12.944954], [0.872928, 6.222504, 9.493805], [3.395755, 4.44394, 10.484423], [1.907887, 6.200189, 12.987609], [2.361465, 4.472972, 7.001008], [4.425059, 4.419413, 7.006799], [5.965682, 4.437847, 11.374223], [8.566294, 6.223831, 8.595777], [10.101269, 6.248068, 12.98433], [6.001998, 6.217914, 9.484365], [8.525831, 4.444267, 10.486339], [7.026146, 6.202204, 12.973119], [7.491289, 4.472785, 7.00009], [9.554917, 4.41956, 7.006715], [0.746858, 0.889542, 11.378946], [3.346168, 2.667994, 8.595779], [4.870341, 2.685629, 12.941386], [0.783978, 2.667339, 9.491021], [3.304973, 0.887398, 10.48534], [1.813047, 2.634791, 12.989635], [2.270811, 0.917366, 7.000745], [4.334319, 0.863841, 7.006069], [5.872444, 0.88374, 11.375974], [8.475902, 2.668757, 8.595547], [10.00759, 2.702321, 12.956179], [5.912854, 2.663018, 9.485417], [8.43406, 0.889616, 10.484752], [6.933177, 2.636443, 12.995114], [7.400687, 0.917353, 7.0], [9.464261, 0.864012, 7.00678], [1.00895, 11.554611, 11.383883], [3.617509, 13.334472, 8.595267], [5.160038, 13.359315, 12.979271], [1.054895, 13.331373, 9.49104], [3.571625, 11.554664, 10.48717], [2.081934, 13.294512, 12.985954], [2.542483, 11.583927, 7.000224], [4.606031, 11.530438, 7.006103], [6.131371, 11.551537, 11.372552], [8.747568, 13.335315, 8.595529], [10.276885, 13.374101, 12.95877], [6.181616, 13.33114, 9.484619], [8.702799, 11.555218, 10.483162], [7.222892, 13.296516, 12.95149], [7.672626, 11.583848, 7.000091], [9.736093, 11.530501, 7.006867], [8.062636, 11.812279, 19.278575], [8.05819, 11.810945, 17.786326], [7.399803, 9.647807, 17.094916], [7.399381, 9.648083, 15.603922], [8.899092, 7.928687, 19.27589], [8.893574, 7.928738, 17.783577], [8.234612, 5.767095, 17.084004], [8.234899, 5.764194, 15.592945], [9.729902, 4.049105, 19.272604], [9.724643, 4.049838, 17.779876], [9.063302, 1.888132, 17.080402], [9.05854, 1.883108, 15.588552], [4.357571, 13.1035, 19.275314], [4.357017, 13.104905, 17.782736], [3.702517, 10.94475, 17.075192], [3.699797, 10.950508, 15.582245], [5.191781, 9.227829, 19.278139], [5.193039, 9.22666, 17.785822], [4.537394, 7.06581, 17.085673], [4.532919, 7.07524, 15.593603], [6.030523, 5.348683, 19.277923], [6.029924, 5.348475, 17.78573], [5.370659, 3.188836, 17.090204], [5.368788, 3.196267, 15.599452], [6.863148, 1.467859, 19.278634], [6.860286, 1.467752, 17.786537], [6.562505, 13.529122, 17.093869], [6.562563, 13.533852, 15.60384], [1.499976, 10.512303, 19.269235], [1.498835, 10.514793, 17.776056], [0.839434, 8.352975, 17.072878], [0.83633, 8.349181, 15.579559], [2.329254, 6.635644, 19.269105], [2.331169, 6.636051, 17.776076], [1.670762, 4.475995, 17.07369], [1.667499, 4.476549, 15.580122], [3.163362, 2.761129, 19.271951], [3.163863, 2.761712, 17.7791], [2.505705, 0.601551, 17.075142], [2.507025, 0.604537, 15.581748], [0.305581, 0.170935, 19.270207], [0.301272, 0.17212, 17.777215], [10.262638, 12.230959, 17.079189], [10.259905, 12.2248, 15.586659]]}}, "run_times": ["r²SCAN+rVV10 relaxation of a free sheet in VASP, on 9×6 k-points (8 atoms): 1,529 s on 16 vCPUs (AMD EPYC).", "r²SCAN and HSE06 bands of a free sheet in VASP, on 14×10 k-points (8 atoms): 818 s on 60 vCPUs (Intel Xeon).", "r²SCAN bands of a free sheet with spin–orbit coupling in VASP, on 14×10 k-points (8 atoms): 204 s on 60 vCPUs (Intel Xeon).", "r²SCAN+rVV10 relaxation of a free sheet in VASP, on 8×8 k-points (4 atoms): 206 s on 16 vCPUs (AMD EPYC).", "r²SCAN and HSE06 bands of a free sheet in VASP, on 12×12 k-points (4 atoms): 108 s on 16 vCPUs (Intel Xeon).", "r²SCAN bands of a free sheet with spin–orbit coupling in VASP, on 24×24 k-points (4 atoms): 93 s on 16 vCPUs (AMD EPYC).", "r²SCAN+rVV10 search for the stack's spacing in VASP, on 2×2 k-points (108 atoms): 3,017 s on 60 vCPUs (AMD EPYC).", "r²SCAN+rVV10 relaxation of the stack in VASP, on 2×2 k-points, 2 runs (108 atoms): 1,111 to 2,420 s each on 60 vCPUs (AMD EPYC).", "r²SCAN+rVV10 energy and dipole of the stack in VASP, on 2×2 k-points (108 atoms): 891 s on 60 vCPUs (AMD EPYC).", "r²SCAN+rVV10 energy and dipole of the stack's lower sheet in VASP, on 2×2 k-points (64 atoms): 640 s on 60 vCPUs (AMD EPYC).", "r²SCAN+rVV10 energy and dipole of the stack's upper sheet in VASP, on 2×2 k-points (44 atoms): 217 s on 60 vCPUs (Intel Xeon)."]}